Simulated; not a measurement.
{"material": "amorphous HfAl₂O₅", "defect": "Co in place of Al", "method": "These results are calculated by density functional theory, in the hybrid HSE06 unless a key names another functional. The film is modelled by 6 periodic cells, with no surface, which were chosen from 8 for a low energy and a wide gap. First the learned potential PET-MAD-S 1.6 quenched them from the melt at about 70 K/ps, with springs to keep hot anions from pairing. r²SCAN then aged each by keeping whichever of over 100 local disturbances lowered it, and r²SCAN+rVV10 relaxed it to zero stress. Plain r²SCAN then relaxed its atoms once more. Each site is a random Al atom of a cell. The film only relaxes about the defect, and isn't melted or annealed with it, so an impurity that was there during growth may be bonded otherwise. Our plane-wave PAW DFT code relaxed each charge at fixed volume and spin, first in r²SCAN (500 eV) from distorted starts and from the neighbouring charges' structures, and then in HSE06 (450 eV) from the best of those, at the k-point (¼, ¼, ¼), with Γ too for the band edges. Spin–orbit coupling and zero-point motion are left out. Charged cells have Kumagai and Oba's correction, and vertical levels that of Gake et al., both in our own code, with the film's dielectric constants from perturbation theory in r²SCAN, at Γ in one to three of its cells.", "known_error": "In our tests, mostly on vacancies, H and main-group guests in oxides and nitrides, a site's thermodynamic level in HSE06 moved by 0.05 eV in VASP at the same structures (root mean square), by 0.2 in a cell four times as large, and by 0.2 with 60% more starts, which moved a mean of six sites by 0.1. Most hardly moved, and a few by 1 eV or more. Those starts moved HSE06's vertical levels by 0.4 eV, and formation energies in both HSE06 and r²SCAN by 0.2, apart from two sites in Si₃N₄. Where we compared them, HSE06's gaps of such cells lay from about 1.5 eV under measured ones (SiO₂ and AlN) to about 1 over (Nb₂O₅), so whether a level near an edge is in a real film's gap isn't settled.", "check_against_measurements": "In HSE06, eleven vertical levels in amorphous oxides were 0.9 eV from measured absorption, photoemission and detrapping energies (root mean square), which misses our bar of 0.6, though an absorption also has the attraction that these leave out. The error in a change was 1.2 eV, against 2.1 for predicting none. HSE06's thermodynamic levels in two silicate glasses failed against redox potentials in melts: under 80% of pairs were in order, and changes were worse than predicting none. A melt compensates each charge and these cells don't, and the errors follow the defect's charge, by about 1 eV for each unit.", "definitions": "A level is the Fermi level at which two relaxed charges are equal in energy, whatever barrier lies between them. A vertical level keeps the atoms of its first charge, and has no attraction between electron and hole. Each method's edges are its own highest filled and lowest empty levels of the same cell with nothing added. They can be tail states, and they and the film's own traps can lie on the miscoordinated atoms that a fast quench leaves. U is the level at which a charge gains an electron less that at which it loses one. It is given only at sites where every carrier is on or beside the defect, and the spin on the Co changes in both steps with no bond between anions made or broken, so its mean needn't be the difference of the mean levels. A carrier counts as spread if under about half of it lies in a sphere of 15 atoms' volume. So small a cell can't hold a shallow, hydrogen-like state. A state with no unpaired electron is spin-restricted. Each method has its own state of each charge, which is the lowest that it found, except that one with a spread carrier has to be 0.7 eV lower to count, and one with a carrier trapped elsewhere 0.5 eV. Charges that weren't tried can be lower, as the film itself can trap further carriers. A bond is any contact within 0.45 Å of the covalent radii's sum that no third atom bridges at over 80°. Formation energies have the Fermi level at the method's own valence edge, and exchange atoms with fcc Co and fcc Al. They leave out what the glass itself gained, where undoing the defect shows a gain. If the Co held all the change, its formal valence would be the charge plus 3. An atom's spin or share is that in its Voronoi cell.", "charges_tried": ["+1", "0", "−1", "−2"], "site": "4 of 6", "place_angstrom": [4.8, 0.83, 2.6], "bonds_of_the_Al_that_was_there_in_r2scan": "O at 1.72, O at 1.76, O at 1.78, O at 1.81 Å", "the_host_cells_atoms_by_number_of_bonds_in_r2scan": {"Al": {"4": 11, "5": 14, "6": 3}, "Hf": {"5": 1, "6": 5, "7": 7, "8": 1}, "O": {"3": 56, "4": 14}}, "structure_before_relaxing_made_from_the_r2scan_host": {"lattice_angstrom": [[10.934, -0.14, -0.253], [-0.141, 10.723, 0.307], [-0.256, 0.307, 10.741]], "positions_angstrom": {"Al1": [0.9, 2.64, 5.91], "Al2": [6.84, 1.38, 4.79], "Al3": [3.0, 7.56, 7.32], "Al4": [10.13, 5.94, 3.9], "Al5": [8.46, 6.09, 8.1], "Al6": [3.9, 10.09, 0.85], "Al7": [1.89, 6.0, 2.63], "Al8": [7.35, 5.9, 5.12], "Al9": [3.39, 3.3, 1.44], "Al10": [8.33, 7.01, 1.86], "Al11": [2.04, 9.38, 3.43], "Al12": [5.08, 3.22, 9.23], "Al13": [4.95, 5.26, 10.71], "Al14": [5.94, 6.22, 2.27], "Al15": [8.97, 0.22, 1.01], "Al16": [9.82, 8.04, 5.86], "Al17": [10.55, 1.04, 7.69], "Al18": [1.89, 9.73, 9.58], "Al19": [10.2, 8.96, 8.16], "Al20": [4.28, 7.53, 0.59], "Al21": [3.01, 4.69, 5.43], "Al22": [5.06, 3.91, 3.64], "Al23": [5.84, 6.25, 7.98], "Al24": [6.7, 0.94, -0.03], "Al25": [0.56, 5.75, 6.93], "Al26": [4.24, 2.04, 6.36], "Al27": [8.37, 3.32, 3.87], "Hf28": [4.0, 7.22, 4.4], "Hf29": [5.2, 9.39, 6.72], "Hf30": [0.33, 3.38, 2.32], "Hf31": [2.12, 2.41, 9.11], "Hf32": [7.44, 0.82, 7.65], "Hf33": [1.56, 6.05, 10.22], "Hf34": [10.25, 0.5, 3.95], "Hf35": [8.27, 3.82, 0.59], "Hf36": [10.69, 8.16, 0.79], "Hf37": [6.69, 8.68, 10.14], "Hf38": [0.94, 0.61, 0.81], "Hf39": [10.09, 3.58, 8.93], "Hf40": [7.44, 9.19, 4.22], "Hf41": [1.86, 10.45, 6.56], "O42": [3.47, 10.21, 2.67], "O43": [1.66, 6.58, 8.1], "O44": [9.22, 10.41, 8.23], "O45": [0.13, 1.85, 9.86], "O46": [1.21, 11.11, 8.51], "O47": [4.93, 4.64, 1.82], "O48": [6.63, 3.05, 3.89], "O49": [6.11, 0.31, 3.58], "O50": [8.25, 7.4, 5.01], "O51": [1.39, 4.44, 6.02], "O52": [7.1, 5.65, 6.84], "O53": [1.16, 10.37, 4.58], "O54": [1.91, 2.19, 1.54], "O55": [6.97, 10.4, 6.09], "O56": [7.01, 7.81, 2.64], "O57": [2.44, 1.8, 5.98], "O58": [3.19, 5.27, 3.77], "O59": [5.22, 0.73, 0.87], "O60": [6.11, 3.84, 10.69], "O61": [9.22, 3.45, 2.39], "O62": [10.06, 10.07, 0.39], "O63": [6.19, 1.78, 9.06], "O64": [8.75, 7.68, 0.3], "O65": [9.27, 7.61, 7.56], "O66": [0.29, 8.8, 9.83], "O67": [1.02, 6.71, 1.07], "O68": [3.43, 6.35, 10.47], "O69": [-0.01, 1.0, 6.14], "O70": [8.74, 4.92, 4.53], "O71": [2.76, 9.15, 8.17], "O72": [6.19, 1.91, 6.39], "O73": [0.29, 9.06, 6.97], "O74": [4.41, 7.23, 2.35], "O75": [7.53, 10.19, 0.2], "O76": [0.53, 2.8, 7.7], "O77": [6.3, 9.81, 8.47], "O78": [2.5, 0.6, 10.35], "O79": [4.18, 0.24, 6.24], "O80": [8.42, 4.79, 9.39], "O81": [3.49, 6.19, 6.14], "O82": [5.21, 9.02, 0.2], "O83": [3.61, 3.36, 10.44], "O84": [7.11, 7.07, 8.9], "O85": [5.04, 4.98, 8.83], "O86": [10.49, 1.15, 1.88], "O87": [10.36, 3.62, 0.23], "O88": [-0.1, 6.77, 5.61], "O89": [3.15, 8.67, 5.77], "O90": [0.32, 2.59, 4.22], "O91": [8.98, 2.14, 7.96], "O92": [8.61, 1.71, 4.59], "O93": [10.08, 5.15, 7.61], "O94": [7.62, 5.42, 1.79], "O95": [0.99, 9.52, 2.05], "O96": [8.11, 1.76, 0.65], "O97": [5.64, 8.34, 5.02], "O98": [4.2, 2.47, 2.83], "O99": [4.32, 3.54, 5.32], "O100": [2.15, 4.62, 1.44], "O101": [9.31, 9.54, 5.07], "O102": [4.77, 7.62, 7.74], "O103": [9.88, 7.18, 2.62], "O104": [5.92, 6.62, 0.36], "O105": [5.86, 5.68, 4.08], "O106": [2.15, 7.62, 3.52], "O107": [1.23, 4.25, 9.55], "O108": [3.85, 2.57, 8.04], "O109": [8.52, 10.3, 2.91], "O110": [0.46, 5.19, 3.32], "O111": [2.63, 8.92, 11.02], "Co112": [4.8, 0.83, 2.6]}}, "gap_in_hse06_ev": 5.54, "gap_in_r2scan_ev": 4.41, "levels": [{"charges": "+1/0", "above_valence_edge_in_hse06_ev": 0.13, "below_conduction_edge_in_hse06_ev": 5.4, "above_valence_edge_in_r2scan_ev": -0.05}, {"charges": "0/−1", "above_valence_edge_in_hse06_ev": 2.43, "below_conduction_edge_in_hse06_ev": 3.11, "above_valence_edge_in_r2scan_ev": 2.0}, {"charges": "−1/−2", "above_valence_edge_in_hse06_ev": 5.5, "below_conduction_edge_in_hse06_ev": 0.04, "above_valence_edge_in_r2scan_ev": 4.31}], "vertical_levels": [{"from_charge": "+1", "to_charge": "0", "above_valence_edge_in_hse06_ev": 1.2, "below_conduction_edge_in_hse06_ev": 4.34}, {"from_charge": "0", "to_charge": "−1", "above_valence_edge_in_hse06_ev": 3.67, "below_conduction_edge_in_hse06_ev": 1.86}, {"from_charge": "−1", "to_charge": "0", "above_valence_edge_in_hse06_ev": 1.18, "below_conduction_edge_in_hse06_ev": 4.35}, {"from_charge": "−2", "to_charge": "−1", "above_valence_edge_in_hse06_ev": 3.6, "below_conduction_edge_in_hse06_ev": 1.94}], "u_by_charge_in_hse06_ev": {"0": 2.29, "−1": 3.07}, "states_in_hse06": [{"charge": "+1", "unpaired_electrons": 5, "carriers": "on or beside the defect", "lowest_of_the_charges_tried_at_fermi_levels": "below 0.13 eV", "formation_energy_in_r2scan_ev": 5.6, "correction_included_in_hse06_ev": 0.23, "bonds_of_the_added_Co": "O at 1.72, O at 1.76, O at 1.83, O at 1.84 Å", "atoms_with_most_spin": [{"atom": "Co112", "spin": 3.31}, {"atom": "O49", "spin": 0.6, "from_the_added_atom_angstrom": 1.7, "bonds": "Co at 1.72, Al at 1.83, Hf at 2.56 Å"}, {"atom": "O98", "spin": 0.4, "from_the_added_atom_angstrom": 1.8, "bonds": "Co at 1.76, Al at 1.85, Al at 1.92 Å"}, {"atom": "O59", "spin": 0.27, "from_the_added_atom_angstrom": 1.8, "bonds": "Al at 1.77, Co at 1.83, Al at 1.86 Å"}], "other_minima": [{"uncorrected_energy_over_this_in_hse06_ev": -0.45, "unpaired_electrons": 3, "carriers": "some trapped elsewhere in the film"}], "unpaired_electrons_tried_in_either_method": [1, 3, 5], "starts": {"HSE06": 2, "r²SCAN": 18}, "largest_force_ev_per_angstrom": 0.018}, {"charge": "0", "unpaired_electrons": 4, "carriers": "on or beside the defect", "lowest_of_the_charges_tried_at_fermi_levels": "above 0.13 eV and below 2.43 eV", "formation_energy_in_r2scan_ev": 5.55, "bonds_of_the_added_Co": "O at 1.77, O at 1.80, O at 1.90, O at 1.93 Å", "atoms_with_most_spin": [{"atom": "Co112", "spin": 3.15}, {"atom": "O49", "spin": 0.28, "from_the_added_atom_angstrom": 1.8, "bonds": "Co at 1.77, Al at 1.80, Hf at 2.32 Å"}, {"atom": "O98", "spin": 0.21, "from_the_added_atom_angstrom": 1.8, "bonds": "Al at 1.80, Co at 1.80, Al at 1.86 Å"}, {"atom": "O59", "spin": 0.15, "from_the_added_atom_angstrom": 1.9, "bonds": "Al at 1.74, Al at 1.82, Co at 1.90 Å"}], "unpaired_electrons_tried_in_either_method": [0, 2, 4], "starts": {"HSE06": 1, "r²SCAN": 10}, "largest_force_ev_per_angstrom": 0.011}, {"charge": "−1", "unpaired_electrons": 3, "carriers": "on or beside the defect", "lowest_of_the_charges_tried_at_fermi_levels": "above 2.43 eV and below 5.50 eV", "formation_energy_in_r2scan_ev": 7.55, "correction_included_in_hse06_ev": 0.07, "bonds_of_the_added_Co": "O at 1.91, O at 1.92, O at 1.98, O at 1.99 Å", "atoms_with_most_spin": [{"atom": "Co112", "spin": 2.72}], "unpaired_electrons_tried_in_either_method": [1, 3], "starts": {"HSE06": 1, "r²SCAN": 11}, "largest_force_ev_per_angstrom": 0.012, "relaxed_positions_of_atoms_that_moved_over_0.15_angstrom": {"O42": [3.42, 10.07, 2.64], "O49": [6.3, 0.17, 3.6], "O98": [4.05, 2.63, 2.92]}}, {"charge": "−2", "unpaired_electrons": 2, "carriers": "on or beside the defect", "lowest_of_the_charges_tried_at_fermi_levels": "above 5.50 eV", "formation_energy_in_r2scan_ev": 11.86, "correction_included_in_hse06_ev": 0.43, "bonds_of_the_added_Co": "O at 1.90, O at 1.92, O at 2.10 Å", "atoms_with_most_spin": [{"atom": "Co112", "spin": 2.24}, {"atom": "Al2", "spin": -0.11, "from_the_added_atom_angstrom": 2.6, "bonds": "O at 1.82, O at 1.86, O at 1.88, O at 1.94, O at 1.97 Å"}], "other_minima": [{"uncorrected_energy_over_this_in_hse06_ev": -0.43, "unpaired_electrons": 4, "carriers": "some trapped elsewhere in the film"}], "unpaired_electrons_tried_in_either_method": [0, 2, 4], "starts": {"HSE06": 2, "r²SCAN": 15}, "largest_force_ev_per_angstrom": 0.012, "relaxed_positions_of_atoms_that_moved_over_0.15_angstrom": {"Al2": [6.74, 1.29, 4.7], "Al6": [3.94, 10.17, 0.98], "O42": [3.46, 10.07, 2.72], "O49": [6.46, 0.08, 3.37], "O59": [5.13, 0.86, 0.73], "O79": [4.18, 0.21, 6.53], "O98": [3.98, 2.67, 2.92], "O109": [8.78, 10.1, 2.86], "Co112": [4.77, 0.95, 3.1]}}]}